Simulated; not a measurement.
{"defect": "a vacancy of O", "passivant": "N", "place": "2.5 Å into the monoclinic HfO₂ from interface 1, monoclinic HfO₂(001) under amorphous SiO₂", "stack": "monoclinic HfO₂(001) on amorphous SiO₂", "series": ["the passivants of one O vacancy (at O114, a vacancy of O) in a stack of monoclinic HfO₂(001) on amorphous SiO₂, by the passivant", "N at the O vacancy of monoclinic HfO₂ in a stack of monoclinic HfO₂(001) on amorphous SiO₂, by its depth at interface 1, monoclinic HfO₂(001) under amorphous SiO₂"], "model": "The clean cell has 267 atoms and is 11.5 × 11.6 Å in the plane. It repeats 13 Å of monoclinic HfO₂ and 14 Å of amorphous SiO₂, with no vacuum. The periodic stack has 13 Å of monoclinic HfO₂(001), at its own lattice, and 14 Å of amorphous SiO₂, with two abrupt interfaces and no hydrogen. The glass was melted and quenched between the crystal's faces, with springs to keep the crystal whole, on the learned potential NEP89, and then annealed on the learned potential PET-MAD, while a restraint kept the layers from polarising along the normal. This one was chosen from 8 that r²SCAN relaxed, by their energies, gaps, built-in fields and odd coordinations. r²SCAN aged it by keeping whichever of 377 local disturbances lowered it, and relaxed its atoms and its period. It is one model of many possible local structures.", "method": "Plane-wave PAW DFT in our DFT code, with waves that fade out about a cutoff of 510 eV and end at 561, the one k-point (¼, ¼, ¼) and 0.01 eV of Gaussian smearing. The meta-GGA r²SCAN and the screened hybrid HSE06 each relaxed all the atoms, at a fixed lattice. The learned potential PET-MAD, which knows no charge, relaxed 40 starts of the bare defect and 44 with the passivant, and proposed their forms. Rough neutral single points, and then the relaxed states' orbitals, suggested which charges could be stable with the Fermi level between about -0.2 and 5.9 eV on HSE06's scale below. No charge past ±4 was tried, nor past ±2 in a cell that differs from the clean one only by an O atom or an added H. This case is an exception, as its search went on to +5. r²SCAN relaxed the likeliest forms, and any that were built by rule, with the charge +2, +1, 0, −1 or −2 when bare and +5, +4, +3, +2, +1, 0, −1, −2 or −3 with the passivant. In each charge that the bare defect or the passivated one held, it also relaxed any new form among the lowest two that another learned potential found from those forms and 32 or more distortions. For the bare and the passivated defect that search had two rounds, whose starts and forms are counted together, repeats included. The second had more and other distortions, and handed up to twice as many forms to r²SCAN. HSE06 relaxed the lowest of them, and further starts. Each charge's lowest state was then solved again with a free spin and a search for lower electronic states. A charge counts only if it stays at the defect, and its periodic images are removed by this study's own solution of Komsa and Pasquarello's model for layered dielectrics. The single points are only of the charges that HSE06 holds. So small a cell can't show a shallow level. A layer's band edges are calculated apart, in the same functional on a k-mesh, and lined up by the potential at its inner atoms. They are the bulk material's, and lack a thin layer's confinement, though a monolayer's are those of the lone sheet. A crystal's have r²SCAN's shift from spin–orbit coupling, which nothing else has, and a glass's lie in the tails of its bands. No energy has vibrations or temperature.", "known_errors": "Against 10 measured activation energies of H₂'s reaction with dangling bonds and of the H's loss, with zero-point terms, HSE06 was 0.35 eV off on average (16% of their size). That missed our marks, but beat predicting no change between like cases. The others' mean misses were: HISS 0.36 eV (17%), r²SCAN 0.39 eV (18%). At the Si and Ge of a channel, its barriers counted from H₂ in the gas were on average 0.33 eV too low (21%), and its energies to free an H atom 0.48 eV too high (18%). Some of the measured barriers count from H₂ dissolved in the oxide, which could move that first error by 0.1 eV (6%) either way. Those are all in Si, SiGe, SiC or SiO₂, and no other material's, passivant's or step's energy was checked. r²SCAN's anharmonic X–H stretches were on average 2.6% from 12 measured ones, some of them on free surfaces. That failed our check, as it did no better between like cases than predicting no change. Against 10 measured levels of dangling bonds at Si and SiC under SiO₂, HSE06 was 0.58 eV off on average (28% of the gap). That failed our check, as it did no better between like cases than predicting no change. On Si its +1/0 levels were on average 0.31 eV too low (28%), and its 0/−1 levels 0.13 eV too high (12%). On SiC those of a C adatom over a second-layer C, which may not be the measured centre, were 2.01 eV too high (62%). Against 46 measured levels of main-group defects in bulk crystals, placed in the middle of such stacks' channels, HSE06 gave a value for 43, and was 0.13 eV off on average (7% of the gap). That missed our marks, but beat predicting no change between like cases. Against 24 measured levels of transition metals placed likewise, HSE06 was 0.18 eV off on average (13% of the gap). That passed our check. Against 9 measured levels in insulators, which are less surely assigned, HSE06 gave a value for 7, and was 0.54 eV off on average (8% of the insulator's calculated gap), mostly too low. That missed our marks, but beat predicting no change between like cases. Against 36 measured valence offsets at insulators, HSE06 was 0.73 eV off on average (36% of their size), mostly too low. That missed our marks, but beat predicting no change between like cases. HSE06's isotropic hyperfine couplings were a median of 22% from 9 measured ones. That missed our marks, but beat predicting no change between like cases. This stack's HSE06 barrier for holes from monoclinic HfO₂ into amorphous SiO₂, as a mean over its interfaces, is 0.44 eV (43%) under the median of 2 laboratories' measurements. A 4×4 k-mesh moved r²SCAN's formation energies of seven defects by up to 0.03 eV (about 1%) in a stack on Si that is 12 Å wide, and a Si vacancy's by 0.18 eV (about 5%) in one of 11 Å. The search for forms had one round unless the method says two, and it can miss a lower one, above all in a glass. After one round, a harder search put some charge over 0.1 eV lower in r²SCAN in 18 of 70 random defects, by 0.55 eV on average (19% of those formation energies) and up to 1.3. After two, a third round did so in 8 of 50 others, by 0.47 eV on average (23% of those formation energies) and up to 1.0. A state with fewer than two unpaired electrons had our DFT code's light search for lower electronic states, and its standard one lowered none of 180 such states. In 139 defects, VASP's r²SCAN levels on the same structures differed by 0.02 eV on average (0.8% of the first layer's HSE06 gap). In 73 cases drawn at random, a wider search from another seed found a passivated form over 0.1 eV lower in r²SCAN for 21, by up to 3.44 eV (74% of its binding energy). In 69 cases, VASP's r²SCAN binding energy on the same structures differed by 0.03 eV on average (0.5%).", "notes": ["With the passivant: In HSE06 these atoms have left their sites in the clean stack, by up to 1.9 Å: in charge +5, +4 and +3, N268. The energies and levels of such a charge include that rearrangement.", "With the passivant: In HSE06's charge +5 the stack has rebonded well beyond the defect, and an atom over 5 Å away has moved by over 1 Å. Its energy and levels include that rearrangement."], "conventions": "Edges, levels and orbitals count from each functional's own valence edge of monoclinic HfO₂, where that layer comes nearest to the bare defect. A built-in field makes that edge vary with depth, which moves any energy that changes the charge. A binding energy is what it takes to remove the passivant, and a reaction energy is negative where passivation gives energy off. An energy at an edge or at mid-gap has the Fermi level there in monoclinic HfO₂, and each defect in its lowest held charge. Atoms keep their numbers in the clean stack, added ones follow those, and z runs across the layers. Each near atom is at its periodic image nearest the defect, so a bond may cross the cell's edge. An IAO charge is an atom's charge in our DFT code's intrinsic atomic orbitals.", "band_edges_eV": {"HSE06": {"monoclinic HfO₂": {"valence": 0.0, "conduction": 5.68}, "amorphous SiO₂": {"valence": -0.55, "conduction": 6.92}}, "HISS": {"monoclinic HfO₂": {"valence": 0.0, "conduction": 6.51}, "amorphous SiO₂": {"valence": -0.63, "conduction": 7.92}}, "TASK": {"monoclinic HfO₂": {"valence": 0.0, "conduction": 5.51}, "amorphous SiO₂": {"valence": -0.48, "conduction": 8.02}}, "r²SCAN": {"monoclinic HfO₂": {"valence": 0.0, "conduction": 4.58}, "amorphous SiO₂": {"valence": -0.45, "conduction": 5.91}}, "G₀W₀ from HSE06, in the bulk crystal, on HSE06's scale, with no like correction to the defect's levels": {"known_error": "G₀W₀'s edges aren't shown to be better than the hybrids'. It has no vertex terms or vibrations, its gap of Si is 1.41 eV, or 26% over the 1.12 measured at room temperature, and a start from r²SCAN made seven crystals' gaps 6 to 15% narrower.", "monoclinic HfO₂": {"valence": -0.84, "conduction": 5.76}}}, "binding_energy_eV": {"against a free N atom": {"with both in charge +2": {"HSE06": 2.13, "HISS": 1.96, "r²SCAN": 2.25}, "with both in charge +1": {"HSE06": 3.85, "HISS": 3.66, "r²SCAN": 3.93}, "with both in charge 0": {"HSE06": 5.43, "HISS": 5.42, "r²SCAN": 5.71}, "with both in charge −1": {"HSE06": 9.08, "HISS": 9.23, "r²SCAN": 9.18}, "at the valence edge": {"HSE06": 4.26, "HISS": 5.28, "r²SCAN": 2.67}, "at mid-gap": {"HSE06": 5.46, "HISS": 4.92, "r²SCAN": 6.24}, "at the conduction edge": {"HSE06": 8.9, "HISS": 9.01, "r²SCAN": 9.18}}}, "reaction_energy_at_mid-gap_eV": {"exchanging atoms with N₂ molecules": {"r²SCAN": -1.45}}, "effect on the gap of monoclinic HfO₂": {"bare, it has a deep level in the gap; with the passivant, it has a deep level in the gap, though the search didn't reach charge +7, which may be lower": ["HSE06", "HISS", "TASK", "r²SCAN"]}, "lowest_held_charges_as_the_Fermi_level_rises_through_that_gap": {"bare": {"HSE06": ["+2", "0", "−1", "−2"], "HISS": ["+2", "0", "−1", "−2"], "TASK": ["+2", "0", "−1", "−2"], "r²SCAN": ["+2", "0", "−1"]}, "passivated": {"HSE06": ["+5", "+4", "+3", "+2", "−1"], "HISS": ["+5", "+4", "+3", "+2", "−1"], "TASK": ["+4", "+2", "−1"], "r²SCAN": ["+4", "+3", "+2", "−1"]}}, "charge_transition_levels_eV": {"bare": {"+2/+1, which are never the lowest together in HSE06": {"HSE06": 3.6, "HISS": 4.18, "TASK": 3.42, "r²SCAN": 2.81}, "+2/0": {"HSE06": 3.53, "HISS": 4.13, "TASK": 3.35, "r²SCAN": 2.78}, "+1/0, which are never the lowest together in HSE06": {"HSE06": 3.46, "HISS": 4.08, "TASK": 3.27, "r²SCAN": 2.75}, "0/−1": {"HSE06": 5.09, "HISS": 5.83, "TASK": 4.77, "r²SCAN": 4.26}, "−1/−2": {"HSE06": 5.5, "HISS": 6.29, "TASK": 5.16, "r²SCAN": 4.69}}, "passivated": {"+5/+4": {"HSE06": 0.06, "HISS": 0.29, "TASK": -0.24}, "+4/+3": {"HSE06": 0.87, "HISS": 1.34, "TASK": 0.4, "r²SCAN": 0.15}, "+3/+2": {"HSE06": 1.19, "HISS": 1.69, "TASK": 0.05, "r²SCAN": 0.27}, "+2/+1, which are never the lowest together in HSE06": {"HSE06": 1.89, "HISS": 2.48, "TASK": 1.33, "r²SCAN": 1.12}, "+2/−1": {"HSE06": 1.73, "HISS": 2.27, "TASK": 1.31, "r²SCAN": 0.96}, "+1/0, which are never the lowest together in HSE06": {"HSE06": 1.88, "HISS": 2.32, "TASK": 1.67, "r²SCAN": 0.97}, "0/−1, which are never the lowest together in HSE06": {"HSE06": 1.43, "HISS": 2.02, "TASK": 0.92, "r²SCAN": 0.79}}}, "agreement_of_the_functionals": {"spread_of_the_binding_energy_at_mid-gap": "1.32 eV, or 24% of HSE06's binding energy", "all_give_the_reaction_with_the_elements_one_sign": true}, "bare_at_mid-gap_in_HSE06": [{"charge": "+2", "net_spin_moment_mu_B": 0, "atoms": [{"atom": "Hf49", "bonds_angstrom": {"O191": 1.901, "O124": 1.971, "O108": 2.008, "O141": 2.097, "O244": 2.294, "O146": 2.793}, "iao_charge": 1.6, "iao_charge_in_the_clean_stack": 1.58}, {"atom": "Hf33", "bonds_angstrom": {"O89": 1.999, "O92": 2.025, "O52": 2.064, "O108": 2.084, "O79": 2.129, "O70": 2.141}, "iao_charge": 1.51, "iao_charge_in_the_clean_stack": 1.54}, {"atom": "Hf42", "bonds_angstrom": {"O241": 1.881, "O122": 1.971, "O92": 2.028, "O244": 2.119, "O233": 2.146, "O109": 2.561}, "iao_charge": 1.53, "iao_charge_in_the_clean_stack": 1.53}, {"atom": "Hf38", "bonds_angstrom": {"O85": 1.946, "O97": 2.036, "O121": 2.07, "O79": 2.112, "O109": 2.125, "O61": 2.209}, "iao_charge": 1.52, "iao_charge_in_the_clean_stack": 1.54}, {"atom": "Hf43", "bonds_angstrom": {"O129": 1.985, "O93": 2.061, "O253": 2.061, "O111": 2.122, "O133": 2.231, "O141": 2.288}, "iao_charge": 1.62, "iao_charge_in_the_clean_stack": 1.63}, {"atom": "O108", "bonds_angstrom": {"Hf49": 2.008, "Hf33": 2.084, "Hf39": 2.38}, "bond_angles_degrees": [99.1, 103.7, 151.0], "iao_charge": -0.8, "iao_charge_in_the_clean_stack": -0.82}], "distances_across_the_defect_angstrom": {"Hf33–Hf42": 3.69, "Hf33–Hf38": 3.7, "Hf49–Hf42": 3.76, "Hf49–Hf33": 3.96, "Hf42–Hf38": 4.12, "Hf49–Hf38": 4.38}, "new_bonds_angstrom": {"Hf49–O146": 2.79}, "broken_bonds_angstrom": {"Hf43–O108": 3.3}, "largest_move_of_a_host_atom_angstrom": {"within 5 Å": 0.88, "beyond": 0.27}, "localised_orbitals": [{"eV": 5.16, "spin": "both", "filling": 0.0, "share_on_the_near_atoms": 0.73, "largest_shares": {"Hf42": 0.14, "Hf49": 0.13, "O108": 0.11, "O244": 0.07}}], "included_correction_for_periodic_images_eV": 0.12}], "passivated_in_HSE06": [{"charge": "+5", "net_spin_moment_mu_B": 0, "atoms": [{"atom": "N268", "bonds_angstrom": {"O191": 1.229, "O97": 1.242, "Hf49": 2.268}, "bond_angles_degrees": [77.3, 114.8, 163.9], "iao_charge": 0.34}, {"atom": "Hf43", "bonds_angstrom": {"O129": 1.944, "O93": 2.01, "O253": 2.075, "O111": 2.093, "O141": 2.264, "O108": 2.426}, "iao_charge": 1.61, "iao_charge_in_the_clean_stack": 1.63}, {"atom": "O133", "bonds_angstrom": {"Si157": 1.57, "Si171": 1.592}, "bond_angles_degrees": [150.3], "iao_charge": -0.9, "iao_charge_in_the_clean_stack": -0.87}, {"atom": "Hf50", "bonds_angstrom": {"O266": 1.952, "O130": 1.996, "O111": 2.178, "O255": 2.225, "O104": 2.27, "O135": 2.316, "O98": 2.349}, "iao_charge": 1.6, "iao_charge_in_the_clean_stack": 1.61}, {"atom": "Si171", "bonds_angstrom": {"O142": 1.565, "O133": 1.592, "O135": 1.638, "O253": 1.671}, "bond_angles_degrees": [101.5, 101.8, 108.1, 108.8, 115.4, 119.9], "iao_charge": 1.8, "iao_charge_in_the_clean_stack": 1.77}, {"atom": "O248", "bonds_angstrom": {"Si189": 1.628, "Hf48": 2.053}, "bond_angles_degrees": [123.9], "iao_charge": -0.87, "iao_charge_in_the_clean_stack": -0.88}], "new_bonds_angstrom": {"Hf49–N268": 2.27, "Hf50–O98": 2.35, "O97–N268": 1.24, "O133–Si171": 1.59, "O191–N268": 1.23}, "broken_bonds_angstrom": {"Hf43–O133": 3.29, "Hf50–O133": 3.18, "Si171–O248": 2.84}, "largest_move_of_a_host_atom_angstrom": {"within 5 Å": 0.58, "beyond": 1.05}, "localised_orbitals": [{"eV": 1.19, "spin": "both", "filling": 0.0, "share_on_the_near_atoms": 0.96, "largest_shares": {"N268": 0.43, "O191": 0.22, "O97": 0.16}}, {"eV": 4.06, "spin": "both", "filling": 0.0, "share_on_the_near_atoms": 0.65, "largest_shares": {"Hf49": 0.38, "O108": 0.09, "O244": 0.07, "Hf42": 0.07}}], "included_correction_for_periodic_images_eV": 0.98}, {"charge": "+4", "net_spin_moment_mu_B": 1, "atoms": [{"atom": "N268", "bonds_angstrom": {"O191": 1.319, "O97": 1.319, "Hf49": 2.255}, "bond_angles_degrees": [68.4, 109.7, 152.3], "iao_charge": 0.09}, {"atom": "Hf50", "bonds_angstrom": {"O266": 1.96, "O130": 1.99, "O111": 2.155, "O255": 2.228, "O104": 2.283, "O135": 2.34, "O98": 2.344}, "iao_charge": 1.6, "iao_charge_in_the_clean_stack": 1.61}, {"atom": "O133", "bonds_angstrom": {"Si157": 1.603, "Si171": 1.622, "Hf43": 2.559}, "bond_angles_degrees": [91.1, 95.6, 167.8], "iao_charge": -0.89, "iao_charge_in_the_clean_stack": -0.87}, {"atom": "Si171", "bonds_angstrom": {"O142": 1.556, "O135": 1.62, "O133": 1.622, "O253": 1.661}, "bond_angles_degrees": [94.8, 101.0, 107.0, 112.2, 117.0, 120.9], "iao_charge": 1.8, "iao_charge_in_the_clean_stack": 1.77}, {"atom": "O248", "bonds_angstrom": {"Si189": 1.622, "Hf48": 2.05}, "bond_angles_degrees": [122.8], "iao_charge": -0.88, "iao_charge_in_the_clean_stack": -0.88}], "new_bonds_angstrom": {"Hf49–N268": 2.26, "Hf50–O98": 2.34, "O97–N268": 1.32, "O133–Si171": 1.62, "O191–N268": 1.32}, "broken_bonds_angstrom": {"Hf50–O133": 2.99, "Si171–O248": 2.7}, "largest_move_of_a_host_atom_angstrom": {"within 5 Å": 0.51, "beyond": 0.76}, "hirshfeld_spins": {"N268": 0.49, "O191": 0.2, "O97": 0.14}, "hyperfine_couplings_MHz": [{"atom": "N268", "isotope": "N-14", "isotropic": 33.6, "principal_values": [-2.4, -0.6, 103.8]}, {"atom": "O191", "isotope": "O-17", "isotropic": -20.5, "principal_values": [-92.2, 14.0, 16.6]}, {"atom": "O97", "isotope": "O-17", "isotropic": -12.6, "principal_values": [-61.8, 10.5, 13.3]}, {"atom": "Hf44", "isotope": "Hf-177", "isotropic": 16.0, "principal_values": [14.6, 15.5, 18.0]}], "localised_orbitals": [{"eV": 2.03, "spin": "down", "filling": 0.0, "share_on_the_near_atoms": 0.95, "largest_shares": {"N268": 0.45, "O191": 0.17, "O97": 0.12}}, {"eV": 4.42, "spin": "up", "filling": 0.0, "share_on_the_near_atoms": 0.62, "largest_shares": {"Hf49": 0.33, "O108": 0.09, "Hf42": 0.08, "O244": 0.08}}, {"eV": 4.45, "spin": "down", "filling": 0.0, "share_on_the_near_atoms": 0.62, "largest_shares": {"Hf49": 0.33, "O108": 0.09, "Hf42": 0.08, "O244": 0.07}}], "included_correction_for_periodic_images_eV": 0.61}, {"charge": "+3", "net_spin_moment_mu_B": 0, "atoms": [{"atom": "N268", "bonds_angstrom": {"O97": 1.413, "O191": 1.419, "Hf49": 2.187, "Hf38": 2.246}, "bond_angles_degrees": [65.3, 68.2, 102.4, 126.8, 134.2, 155.4], "iao_charge": -0.15}, {"atom": "Hf43", "bonds_angstrom": {"O129": 1.954, "O93": 2.019, "O111": 2.12, "O253": 2.149, "O141": 2.269, "O108": 2.361}, "iao_charge": 1.62, "iao_charge_in_the_clean_stack": 1.63}, {"atom": "O133", "bonds_angstrom": {"Si157": 1.601, "Si171": 1.626, "Hf50": 2.565}, "bond_angles_degrees": [91.2, 91.4, 173.5], "iao_charge": -0.9, "iao_charge_in_the_clean_stack": -0.87}, {"atom": "Si171", "bonds_angstrom": {"O142": 1.556, "O133": 1.626, "O135": 1.638, "O253": 1.646}, "bond_angles_degrees": [96.2, 98.6, 109.3, 111.0, 115.2, 122.1], "iao_charge": 1.8, "iao_charge_in_the_clean_stack": 1.77}, {"atom": "O248", "bonds_angstrom": {"Si189": 1.623, "Hf48": 2.022}, "bond_angles_degrees": [125.9], "iao_charge": -0.87, "iao_charge_in_the_clean_stack": -0.88}], "new_bonds_angstrom": {"Hf38–N268": 2.25, "Hf49–N268": 2.19, "O97–N268": 1.41, "O133–Si171": 1.63, "O191–N268": 1.42}, "broken_bonds_angstrom": {"Hf43–O133": 2.84, "Si171–O248": 2.66}, "largest_move_of_a_host_atom_angstrom": {"within 5 Å": 0.5, "beyond": 0.71}, "localised_orbitals": [{"eV": -0.17, "spin": "both", "filling": 1.0, "share_on_the_near_atoms": 0.91, "largest_shares": {"N268": 0.4, "O191": 0.15, "O97": 0.12}}, {"eV": 4.69, "spin": "both", "filling": 0.0, "share_on_the_near_atoms": 0.66, "largest_shares": {"Hf49": 0.3, "Hf42": 0.08, "N268": 0.07, "O244": 0.07}}], "included_correction_for_periodic_images_eV": 0.35}, {"charge": "+2", "net_spin_moment_mu_B": 1, "atoms": [{"atom": "N268", "bonds_angstrom": {"O191": 1.337, "Hf49": 2.127, "Hf38": 2.285}, "bond_angles_degrees": [68.9, 112.5, 166.2], "iao_charge": -0.31}, {"atom": "Hf43", "bonds_angstrom": {"O129": 1.951, "O93": 2.011, "O111": 2.116, "O253": 2.159, "O108": 2.201, "O141": 2.214}, "iao_charge": 1.58, "iao_charge_in_the_clean_stack": 1.63}, {"atom": "O133", "bonds_angstrom": {"Si157": 1.594, "Si171": 1.604, "Hf50": 2.683}, "bond_angles_degrees": [85.7, 88.4, 153.8], "iao_charge": -0.9, "iao_charge_in_the_clean_stack": -0.87}, {"atom": "Hf48", "bonds_angstrom": {"O248": 1.967, "O121": 1.998, "O145": 2.07, "O109": 2.114, "O116": 2.129, "O253": 2.186}, "iao_charge": 1.56, "iao_charge_in_the_clean_stack": 1.55}, {"atom": "O233", "bonds_angstrom": {"Si152": 1.601, "Hf42": 2.006}, "bond_angles_degrees": [145.3], "iao_charge": -0.86, "iao_charge_in_the_clean_stack": -0.86}, {"atom": "Si171", "bonds_angstrom": {"O142": 1.571, "O133": 1.604, "O135": 1.631, "O253": 1.653}, "bond_angles_degrees": [100.5, 104.8, 107.0, 110.9, 115.0, 117.1], "iao_charge": 1.79, "iao_charge_in_the_clean_stack": 1.77}, {"atom": "O248", "bonds_angstrom": {"Si189": 1.619, "Hf48": 1.967}, "bond_angles_degrees": [160.9], "iao_charge": -0.85, "iao_charge_in_the_clean_stack": -0.88}], "new_bonds_angstrom": {"Hf38–N268": 2.29, "Hf49–N268": 2.13, "O133–Si171": 1.6, "O191–N268": 1.34}, "broken_bonds_angstrom": {"Hf43–O133": 3.27, "Hf48–O233": 3.41, "Si171–O248": 3.11}, "largest_move_of_a_host_atom_angstrom": {"within 5 Å": 1.02, "beyond": 0.9}, "hirshfeld_spins": {"N268": 0.59, "O191": 0.23}, "hyperfine_couplings_MHz": [{"atom": "O191", "isotope": "O-17", "isotropic": -24.8, "principal_values": [-106.7, 14.5, 17.8]}, {"atom": "N268", "isotope": "N-14", "isotropic": 26.7, "principal_values": [-10.3, -7.5, 97.8]}, {"atom": "O109", "isotope": "O-17", "isotropic": -9.4, "principal_values": [-15.9, -6.2, -6.1]}, {"atom": "Hf49", "isotope": "Hf-177", "isotropic": -14.3, "principal_values": [-15.0, -14.1, -13.7]}], "localised_orbitals": [{"eV": -0.25, "spin": "up", "filling": 1.0, "share_on_the_near_atoms": 0.85, "largest_shares": {"N268": 0.43, "O191": 0.25}}, {"eV": 3.08, "spin": "down", "filling": 0.0, "share_on_the_near_atoms": 0.95, "largest_shares": {"N268": 0.5, "O191": 0.19}}], "included_correction_for_periodic_images_eV": 0.16}, {"charge": "+1", "net_spin_moment_mu_B": 0, "atoms": [{"atom": "N268", "bonds_angstrom": {"O191": 1.499, "Hf49": 2.069, "Hf38": 2.236, "Hf42": 2.435}, "bond_angles_degrees": [66.0, 97.5, 103.5, 106.9, 118.5, 155.5], "iao_charge": -0.58}, {"atom": "Hf43", "bonds_angstrom": {"O129": 1.957, "O93": 2.02, "O111": 2.119, "O108": 2.16, "O253": 2.166, "O141": 2.195}, "iao_charge": 1.58, "iao_charge_in_the_clean_stack": 1.63}, {"atom": "O133", "bonds_angstrom": {"Si157": 1.605, "Si171": 1.61, "Hf50": 2.618}, "bond_angles_degrees": [86.2, 90.3, 154.2], "iao_charge": -0.9, "iao_charge_in_the_clean_stack": -0.87}, {"atom": "Hf48", "bonds_angstrom": {"O248": 1.966, "O121": 1.992, "O145": 2.072, "O109": 2.111, "O116": 2.132, "O253": 2.176}, "iao_charge": 1.56, "iao_charge_in_the_clean_stack": 1.55}, {"atom": "O233", "bonds_angstrom": {"Si152": 1.596, "Hf42": 2.034}, "bond_angles_degrees": [144.2], "iao_charge": -0.87, "iao_charge_in_the_clean_stack": -0.86}, {"atom": "Si171", "bonds_angstrom": {"O142": 1.572, "O133": 1.61, "O135": 1.628, "O253": 1.648}, "bond_angles_degrees": [100.4, 104.3, 107.9, 111.2, 114.7, 116.6], "iao_charge": 1.78, "iao_charge_in_the_clean_stack": 1.77}, {"atom": "O248", "bonds_angstrom": {"Si189": 1.625, "Hf48": 1.966}, "bond_angles_degrees": [164.5], "iao_charge": -0.84, "iao_charge_in_the_clean_stack": -0.88}], "new_bonds_angstrom": {"Hf38–N268": 2.24, "Hf42–N268": 2.43, "Hf49–N268": 2.07, "O133–Si171": 1.61, "O191–N268": 1.5}, "broken_bonds_angstrom": {"Hf43–O133": 3.25, "Hf48–O233": 3.38, "Si171–O248": 3.13}, "largest_move_of_a_host_atom_angstrom": {"within 5 Å": 0.99, "beyond": 0.85}, "localised_orbitals": [{"eV": 0.76, "spin": "both", "filling": 1.0, "share_on_the_near_atoms": 0.93, "largest_shares": {"N268": 0.5, "O191": 0.22}}], "included_correction_for_periodic_images_eV": 0.03}, {"charge": "0", "net_spin_moment_mu_B": 1, "atoms": [{"atom": "N268", "bonds_angstrom": {"Hf49": 2.107, "Hf42": 2.192, "Hf38": 2.269, "Hf33": 2.281}, "bond_angles_degrees": [99.4, 102.9, 105.9, 106.9, 111.5, 128.4], "iao_charge": -0.72}], "new_bonds_angstrom": {"Hf33–N268": 2.28, "Hf38–N268": 2.27, "Hf42–N268": 2.19, "Hf49–N268": 2.11}, "largest_move_of_a_host_atom_angstrom": {"within 5 Å": 0.1, "beyond": 0.05}, "hirshfeld_spins": {"N268": 0.6, "O92": 0.15}, "hyperfine_couplings_MHz": [{"atom": "O92", "isotope": "O-17", "isotropic": -42.3, "principal_values": [-96.5, -15.5, -15.0]}, {"atom": "N268", "isotope": "N-14", "isotropic": 16.8, "principal_values": [-16.7, -16.6, 83.7]}, {"atom": "Hf49", "isotope": "Hf-177", "isotropic": 49.4, "principal_values": [43.1, 43.2, 61.9]}, {"atom": "O191", "isotope": "O-17", "isotropic": -2.3, "principal_values": [-11.6, 2.2, 2.4]}], "localised_orbitals": [{"eV": 0.07, "spin": "down", "filling": 1.0, "share_on_the_near_atoms": 0.61, "largest_shares": {"N268": 0.3, "O249": 0.07, "O191": 0.07, "O108": 0.05}}, {"eV": 2.53, "spin": "down", "filling": 0.0, "share_on_the_near_atoms": 0.92, "largest_shares": {"N268": 0.56, "O92": 0.14}}], "included_correction_for_periodic_images_eV": 0.0}, {"charge": "−1", "net_spin_moment_mu_B": 0, "atoms": [{"atom": "N268", "bonds_angstrom": {"Hf49": 2.021, "Hf33": 2.125, "Hf42": 2.178, "Hf38": 2.192}, "bond_angles_degrees": [101.8, 102.5, 103.3, 107.5, 114.0, 125.5], "iao_charge": -0.92}], "new_bonds_angstrom": {"Hf33–N268": 2.12, "Hf38–N268": 2.19, "Hf42–N268": 2.18, "Hf49–N268": 2.02}, "largest_move_of_a_host_atom_angstrom": {"within 5 Å": 0.1, "beyond": 0.04}, "localised_orbitals": [{"eV": 0.47, "spin": "both", "filling": 1.0, "share_on_the_near_atoms": 0.73, "largest_shares": {"N268": 0.22, "O191": 0.13, "O124": 0.08, "O241": 0.07}}, {"eV": 0.55, "spin": "both", "filling": 1.0, "share_on_the_near_atoms": 0.81, "largest_shares": {"N268": 0.4, "O92": 0.1}}, {"eV": 0.67, "spin": "both", "filling": 1.0, "share_on_the_near_atoms": 0.84, "largest_shares": {"N268": 0.46}}], "included_correction_for_periodic_images_eV": 0.04, "near_atoms_angstrom": {"N268": [-0.07, -0.08, -0.05], "Hf49": [-1.34, -0.8, 1.34], "Hf42": [1.81, 0.14, 1.03], "Hf38": [-0.37, 1.76, -1.22], "Hf33": [0.43, -1.48, -1.57], "O92": [2.22, -0.83, -0.82], "O244": [0.23, 0.17, 2.59], "O109": [1.53, 2.12, -0.29], "O79": [-0.44, 0.21, -2.67], "O108": [-0.79, -2.65, -0.19], "O191": [-2.21, 0.85, 1.82], "O97": [-2.4, 1.53, -0.9], "O121": [-0.78, 2.88, 0.52], "O241": [2.32, -1.55, 1.84], "O124": [-3.1, -1.48, 0.54], "O233": [2.09, 1.92, 2.34], "Hf44": [-2.77, 2.46, 0.97]}}], "higher_forms_with_the_passivant": {"charge +4": {"r²SCAN": [{"eV_higher": 1.3, "net_spin_moment_mu_B": 1, "new_bonds_angstrom": {"Hf49–O146": 2.22, "Hf49–O242": 2.45, "Hf49–N268": 2.26, "Hf50–O98": 2.36, "O97–N268": 1.32, "O108–N268": 1.38, "O133–Si171": 1.65}, "broken_bonds_angstrom": {"Hf43–O108": 3.56, "Hf44–O97": 3.07, "Hf49–O108": 2.94, "Hf50–O133": 3.08, "Si171–O248": 2.64}}]}, "charge +3": {"HSE06": [{"eV_higher": 0.15, "net_spin_moment_mu_B": 0, "new_bonds_angstrom": {"Hf33–O191": 2.42, "Hf33–N268": 2.39, "Hf38–O191": 2.62, "Hf42–N268": 2.58, "Hf49–O146": 2.31, "Hf49–O242": 2.55, "Hf49–N268": 2.15, "O108–N268": 1.45, "O133–Si171": 2.1, "Si161–O249": 1.82, "O191–N268": 1.42}, "broken_bonds_angstrom": {"Hf44–O191": 3.73, "Hf49–O108": 2.92}}], "r²SCAN": [{"eV_higher": 0.08, "net_spin_moment_mu_B": 0, "new_bonds_angstrom": {"Hf33–O191": 2.4, "Hf33–N268": 2.39, "Hf38–O191": 2.59, "Hf42–N268": 2.57, "Hf49–O146": 2.32, "Hf49–O242": 2.53, "Hf49–N268": 2.17, "O108–N268": 1.48, "Si161–O249": 1.82, "O191–N268": 1.44}, "broken_bonds_angstrom": {"Hf44–O191": 3.73, "Hf49–O108": 2.95}}, {"eV_higher": 0.41, "net_spin_moment_mu_B": 0, "new_bonds_angstrom": {"Hf38–N268": 2.33, "Hf49–N268": 2.2, "O133–Si171": 1.61, "O191–N268": 1.24}, "broken_bonds_angstrom": {"Hf43–O133": 3.13, "Si171–O248": 2.8}}, {"eV_higher": 0.45, "net_spin_moment_mu_B": 0, "new_bonds_angstrom": {"Hf38–N268": 2.35, "Hf49–O146": 2.82, "Hf49–N268": 2.18, "O133–Si171": 1.6, "O191–N268": 1.25}, "broken_bonds_angstrom": {"Hf43–O133": 3.32, "Hf48–O233": 3.43, "Si171–O248": 3.1}}, {"eV_higher": 0.48, "net_spin_moment_mu_B": 0, "new_bonds_angstrom": {"Hf42–N268": 2.39, "Hf49–O146": 2.7, "Hf49–N268": 2.15, "O133–Si171": 1.91, "O191–N268": 1.4, "O244–N268": 1.5}}]}, "charge +2": {"r²SCAN": [{"eV_higher": 0.04, "net_spin_moment_mu_B": 1, "new_bonds_angstrom": {"Hf38–N268": 2.28, "Hf42–N268": 2.82, "Hf49–N268": 2.14, "O133–Si171": 1.62, "O191–N268": 1.35}, "broken_bonds_angstrom": {"Hf43–O133": 3.07, "Si171–O248": 2.73}}, {"eV_higher": 0.2, "net_spin_moment_mu_B": 1, "new_bonds_angstrom": {"Hf38–N268": 2.28, "Hf42–N268": 2.8, "Hf49–N268": 2.15, "O133–Si171": 2.12, "O191–N268": 1.36}}, {"eV_higher": 0.29, "net_spin_moment_mu_B": 1, "new_bonds_angstrom": {"Hf33–N268": 2.28, "Hf42–N268": 2.81, "Hf49–O146": 2.33, "Hf49–O242": 2.64, "Hf49–N268": 2.23, "O108–N268": 1.39, "O133–Si171": 2.04}, "broken_bonds_angstrom": {"Hf49–O108": 3.02}}, {"eV_higher": 0.77, "net_spin_moment_mu_B": 1, "new_bonds_angstrom": {"Hf33–N268": 2.86, "Hf38–N268": 2.19, "Hf49–N268": 2.16, "O97–N268": 1.38, "O133–Si171": 1.65}, "broken_bonds_angstrom": {"Si171–O248": 2.6}}, {"eV_higher": 0.86, "net_spin_moment_mu_B": 1, "new_bonds_angstrom": {"Hf33–N268": 2.24, "Hf38–N268": 2.71, "Hf42–N268": 2.18, "Hf49–N268": 2.35, "O92–N268": 1.38}}]}, "charge +1": {"HSE06": [{"eV_higher": 0.03, "net_spin_moment_mu_B": 0, "new_bonds_angstrom": {"Hf33–N268": 2.85, "Hf38–N268": 2.24, "Hf42–N268": 2.4, "Hf49–N268": 2.08, "O133–Si171": 1.64, "O191–N268": 1.5}, "broken_bonds_angstrom": {"Hf43–O133": 3.02, "Si171–O248": 2.65}}], "r²SCAN": [{"eV_higher": 0.07, "net_spin_moment_mu_B": 0, "new_bonds_angstrom": {"Hf33–N268": 2.83, "Hf38–N268": 2.24, "Hf42–N268": 2.4, "Hf49–N268": 2.09, "O133–Si171": 1.64, "O191–N268": 1.53}, "broken_bonds_angstrom": {"Hf43–O133": 3.04, "Si171–O248": 2.68}}, {"eV_higher": 0.12, "net_spin_moment_mu_B": 0, "new_bonds_angstrom": {"Hf33–N268": 2.83, "Hf38–N268": 2.25, "Hf42–N268": 2.37, "Hf49–N268": 2.1, "O191–N268": 1.53}}]}, "charge 0": {"r²SCAN": [{"eV_higher": 0.11, "net_spin_moment_mu_B": 1, "new_bonds_angstrom": {"Hf33–N268": 2.33, "Hf38–N268": 2.28, "Hf42–N268": 2.22, "Hf49–N268": 2.07, "O133–Si171": 1.65}, "broken_bonds_angstrom": {"Si171–O248": 2.61}}, {"eV_higher": 0.19, "net_spin_moment_mu_B": 1, "new_bonds_angstrom": {"Hf33–N268": 2.35, "Hf38–N268": 2.26, "Hf42–N268": 2.26, "Hf49–N268": 2.06, "O133–Si171": 1.61}, "broken_bonds_angstrom": {"Hf43–O133": 3.15, "Hf48–O233": 3.28, "Si171–O248": 3.03}}]}}, "charges_tried_and_not_held_with_the_passivant": {"r²SCAN": {"−2": "an electron lay in the stack's own empty states, wholly or in part", "−3": "an electron lay in the stack's own empty states, wholly or in part"}}, "run_times": ["r²SCAN relaxation in our DFT code, 13 runs (266 to 267 atoms): 128 to 671 s each on 16 vCPUs (AMD EPYC, Intel Xeon).", "search of the defect's forms with the learned potential PET-MAD, 4 runs (266 to 267 atoms): 150 to 190 s each on 16 vCPUs (AMD EPYC, Intel Xeon).", "r²SCAN single point with a search for lower states in our DFT code, 6 runs (266 to 267 atoms): 174 to 409 s each on 32 vCPUs (AMD EPYC, Intel Xeon).", "r²SCAN rough single points on the proposed forms in our DFT code, 7 runs (266 to 267 atoms): 46 to 463 s each on 16 vCPUs (AMD EPYC, AMD EPYC 9755, Intel Xeon, Intel Xeon 6975P-C).", "relaxations with a learned potential, and not DFT, 19 runs (266 to 267 atoms): 4 to 19 s each on one shared H100.", "HSE06 relaxation in our DFT code, 7 runs (266 to 267 atoms): 351 to 910 s each on 32 vCPUs (AMD EPYC, Intel Xeon).", "HSE06 single point with a search for lower states in our DFT code (267 atoms): 61 s on one H200.", "HSE06 single point with a search for lower states in our DFT code, 5 runs (266 atoms): 1,370 to 3,904 s each on 32 vCPUs (AMD EPYC, AMD EPYC 9755, Intel Xeon).", "HISS single point with a search for lower states in our DFT code, 5 runs (266 atoms): 1,601 to 4,091 s each on 32 vCPUs (AMD EPYC 9755, Intel Xeon).", "HISS single point with a search for lower states in our DFT code (267 atoms): 89 s on one H200.", "TASK single point with a search for lower states in our DFT code, 5 runs (266 atoms): 228 to 1,447 s each on 32 vCPUs (AMD EPYC, Intel Xeon).", "TASK single point with a search for lower states in our DFT code (267 atoms): 20 s on one H200.", "r²SCAN relaxation in our DFT code, 43 runs (267 atoms): 13 to 58 s each on one H100.", "r²SCAN single point with a search for lower states in our DFT code, 9 runs (267 atoms): 19 to 58 s each on one H100.", "HSE06 relaxation in our DFT code, 10 runs (267 atoms): 20 to 61 s each on one H100.", "HSE06 single point with a search for lower states in our DFT code, 7 runs (267 atoms): 60 to 72 s each on one H100.", "HISS single point with a search for lower states in our DFT code, 7 runs (267 atoms): 73 to 91 s each on one H100.", "TASK single point with a search for lower states in our DFT code, 7 runs (267 atoms): 19 to 20 s each on one H100."]}